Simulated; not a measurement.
{"title": "Bi dissolved in AuAl₂", "series": ["Bi in intermetallic compounds, on a host atom's site", "Guests in AuAl₂, on the Al site", "Guests in AuAl₂, on the Au site"], "method": "Plane-wave PAW DFT in our DFT code, in a neutral periodic cell of the ideal crystal, of fixed size, at 0 K, with no zero-point energy or spin–orbit coupling. The learned potential PET-MAD-S 1.6 proposed starting structures, and gives none of the values. r²SCAN relaxed them with quicker settings: a 2×2×2 k-mesh, a smearing of 0.2 eV, coarser grids, larger cores for a host's late metals, and plane waves that fade out around 390 eV. r²SCAN's energies are single points at those structures, on a 6×6×6 mesh (interpolated from a coarser one) with that cutoff at 450 eV and a search for lower electronic and magnetic states, and are extrapolated from a smearing of 0.1 eV to none. PBEsol, RPBE and optB86b-vdW gave single points on the coarse mesh, with spin only where r²SCAN has moments and with those structures stretched to each one's own lattice, and take r²SCAN's correction for the mesh.", "definitions": "A solution energy is that of putting one guest atom in the crystal, and is positive where that costs energy. The guest comes from rhombohedral Bi. A removed host atom goes to a reservoir at either of two limits. Each is where the host meets that pure element (face-centred cubic Au; face-centred cubic Al) or, if that comes first, where the other element's vacancies cost nothing. Each method has its own limits, which are named as in r²SCAN. These are outer bounds, which ignore antisites, the host's other compounds and any that the guest would form. A relaxation volume is by how much the defect would swell a free crystal, from the cell's pressure. The strain energy is roughly what that swelling would take off the solution energy, and hasn't been taken off. A route's highest saddle includes the making of any vacancy, and so is its activation energy in equilibrium, along its easiest direction. Routes and sites that aren't listed aren't compared, and may be lower.", "known_errors": "These solution energies haven't been checked against measurements. In compounds, activation energies were on average 51% off the measured ones, and 9 of 10 were too high. That misses our mark for the values. In tests, a final mesh 1.6 times as dense moved 9 solution energies by 0.03 eV on average (0.9% of their size, and 0.06 eV at most). Cells of twice the size moved 15 solution energies by 0.05 eV on average (1.4% of their size, and 0.19 eV at most). VASP in our DFT code's place moved 9 solution energies by 0.01 eV on average (0.3% of their size, and 0.03 eV at most).", "doubts": ["Some of these results are doubtful; see the notes after them."], "host": {"name": "AuAl₂", "structure": "fluorite", "space_group": "Fm-3m (225)", "r²SCAN lattice constants, Å": [6.012, 6.012, 6.012], "r²SCAN bulk modulus, GPa": 118, "supercell": "96 sites, at least 12.02 Å from their images", "formation energy, eV per atom": {"r²SCAN": -0.48, "PBEsol": -0.45, "RPBE": -0.42, "optB86b-vdW": -0.44}, "r²SCAN mean Bader charges, e": {"Au": -3.81, "Al": 1.9}, "r²SCAN chemical potentials, in eV from the pure elements'": {"Au-rich": {"Au": 0.0, "Al": -0.73}, "Al-rich": {"Au": -1.45, "Al": 0.0}}}, "sites": {"on the Au site": {"solution energy, eV": {"against pure Au": {"r²SCAN": 2.65, "PBEsol": 2.75, "RPBE": 2.86, "optB86b-vdW": 2.81}, "Au-rich": {"r²SCAN": 2.65, "PBEsol": 2.75, "RPBE": 2.86, "optB86b-vdW": 2.81}, "Al-rich": {"r²SCAN": 1.2, "PBEsol": 1.39, "RPBE": 1.61, "optB86b-vdW": 1.49}}, "agreement": "r²SCAN, PBEsol, RPBE and optB86b-vdW put its value against pure Au from 2.65 to 2.86 eV, a spread of 8% of r²SCAN's value.", "in r²SCAN": {"guest's nearest atoms' distances, Å": {"Al": [2.89, 2.89, 2.89, 2.89, 2.89, 2.89, 2.89, 2.89]}, "guest's Bader charge, e": -1.88, "guest's Bader volume, Å³": 39.4, "guest's moment, μB": 0.0, "relaxation volume, Å³": 17.1, "those distances in the perfect crystal, Å": {"Al": [2.6, 2.6, 2.6, 2.6, 2.6, 2.6, 2.6, 2.6]}, "guest's distance from the site, Å": 0.0, "largest move of a host atom, Å": 0.28, "strain energy of the fixed cell, eV": 0.06, "atoms around the guest (x y z from it, Å)": "Al -1.67 -1.67 1.67; Al 1.67 -1.67 -1.67; Al 1.67 1.67 1.67; Al -1.67 1.67 -1.67; Al 1.67 -1.67 1.67; Al -1.67 1.67 1.67; Al -1.67 -1.67 -1.67; Al 1.67 1.67 -1.67"}}, "on the Al site": {"solution energy, eV": {"against pure Al": {"r²SCAN": 1.99, "PBEsol": 1.83, "RPBE": 1.93, "optB86b-vdW": 1.95}, "Au-rich": {"r²SCAN": 1.27, "PBEsol": 1.15, "RPBE": 1.3, "optB86b-vdW": 1.29}, "Al-rich": {"r²SCAN": 1.99, "PBEsol": 1.83, "RPBE": 1.93, "optB86b-vdW": 1.95}}, "agreement": "r²SCAN, PBEsol, RPBE and optB86b-vdW put its value against pure Al from 1.83 to 1.99 eV, a spread of 8% of r²SCAN's value.", "in r²SCAN": {"guest's nearest atoms' distances, Å": {"Au": [2.78, 2.78, 2.78, 2.78], "Al": [3.11, 3.11, 3.11, 3.11, 3.11, 3.11]}, "guest's Bader charge, e": 0.15, "guest's Bader volume, Å³": 25.5, "guest's moment, μB": 0.0, "relaxation volume, Å³": 15.2, "those distances in the perfect crystal, Å": {"Au": [2.6, 2.6, 2.6, 2.6], "Al": [3.01, 3.01, 3.01, 3.01, 3.01, 3.01]}, "guest's distance from the site, Å": 0.0, "largest move of a host atom, Å": 0.17, "strain energy of the fixed cell, eV": 0.05, "atoms around the guest (x y z from it, Å)": "Au 1.60 -1.60 -1.60; Au -1.60 -1.60 1.60; Au 1.60 1.60 1.60; Au -1.61 1.60 -1.60; Al 0.00 0.00 -3.11; Al 3.11 0.00 0.00; Al 0.00 -3.11 0.00; Al 0.00 0.00 3.11; Al 0.00 3.11 0.00; Al -3.11 0.00 0.00"}}}, "compared": {"Au-rich": {"lowest of these sites": {"r²SCAN": "Al site", "PBEsol": "Al site", "RPBE": "Al site", "optB86b-vdW": "Al site"}, "each route's highest saddle over the guest on its lowest site, eV": {"by Al vacancies": {"r²SCAN": 1.7, "PBEsol": 1.58, "RPBE": 1.11, "optB86b-vdW": 1.37}}}, "Al-rich": {"lowest of these sites": {"r²SCAN": "Au site", "PBEsol": "Au site", "RPBE": "Au site", "optB86b-vdW": "Au site"}, "each route's highest saddle over the guest on its lowest site, eV": {"by Al vacancies": {"r²SCAN": 3.22, "PBEsol": 2.7, "RPBE": 2.06, "optB86b-vdW": 2.48}}}}, "notes_on_the_results": {"doubts": ["The route by Al vacancies has doubts, which its own record lists."]}, "run_times": ["r²SCAN relaxation of the perfect supercell, in our DFT code (96 atoms): 43 s on 16 vCPUs (AMD EPYC).", "r²SCAN single points at the full cutoff, on the fine mesh with a search for lower electronic states, and on the coarse mesh, in our DFT code, 3 runs (96 atoms): 23 to 38 s each on one H100.", "single points in PBEsol, RPBE, optB86b-vdW, in our DFT code, 3 runs (96 atoms): 9 to 13 s each on one H100.", "relaxations of a reference crystal or molecule in each functional, in our DFT code, 8 runs (1 to 6 atoms): 5 to 60 s each on 8 vCPUs (AMD EPYC, Intel Xeon).", "a search for single sites' forms with the learned potential PET-MAD-S 1.6, which only proposes structures, 2 runs (96 atoms): 62 to 82 s each on 4 vCPUs (AMD EPYC).", "r²SCAN relaxations of one site, in our DFT code, 2 runs (96 atoms): 39 to 59 s each on 8 vCPUs (AMD EPYC 9755)."]}